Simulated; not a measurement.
{"formula": "MgHf2MnIr2Al2", "space_group": "P-4m2", "property": "Mössbauer parameters", "of": {"nucleus": "193Ir"}, "method": {"name": "r²SCAN", "program": "dft", "known_error": "These runs use the DFT code's usual PAW data, as the ground state did."}, "notes": ["The hyperfine field rests on the calculated magnetic order, leaves out its orbital and dipolar parts, which can be as large, and isn't given as a value. It has hardly been tested at this nucleus, and may be several times off.", "Spin–orbit coupling is left out, which can move the gradients at and beside Hf and Ir. In our tests it moved some heavy elements' by next to nothing, and Bi's in Bi₂Se₃ by over half.", "The gradients are those of the magnetic state, whose order, uneven filling of the orbitals or slight distortion can give a site a gradient or an asymmetry that the structure's symmetry forbids.", "The remaining notes are on the crystal's structure and ground state.", "r²SCAN can give a metal moments that are too large, or that the real one lacks, and can choose the wrong order."], "structure": {"cell": {"a": 4.507, "c": 6.335}, "sites": [["Mg", "1a", 0, 0, 0], ["Hf", "2g", 0, 0.5, 0.2548], ["Mn", "1c", 0.5, 0.5, 0.5], ["Ir", "1b", 0.5, 0.5, 0], ["Ir", "1d", 0, 0, 0.5], ["Al", "2g", 0, 0.5, 0.7442]], "relaxed_in": "r²SCAN", "starting_structure": "a calculated one from the Open Quantum Materials Database"}, "values": {"sites": {"Ir1": {"isomer_shift_mm_per_s": 0.82, "quadrupole_splitting_mm_per_s": 0.56, "Vzz_1e21_V_per_m2": 3.64, "asymmetry": 0, "Vzz_axis": "along c", "contact_hyperfine_field_T": null}, "Ir2": {"isomer_shift_mm_per_s": 0.97, "quadrupole_splitting_mm_per_s": -0.75, "Vzz_1e21_V_per_m2": -4.85, "asymmetry": 0, "Vzz_axis": "along c", "contact_hyperfine_field_T": null}}, "mean_isomer_shift_mm_per_s": 0.89}, "ground_state": {"method": "r²SCAN", "program": "dft", "energy_above_hull_meV_per_atom": 60, "magnetic_order": "antiferromagnetic"}, "notes_on_the_results": {"notes": ["The parameters are for atoms at rest. Velocities are for the γ ray of 73 keV. The splitting has the sign of eQVzz, for the ground level's tabulated quadrupole moment Q of +751 mb (Stone, IAEA, INDC(NDS)-0833, 2021). A site's number counts its element's sites in the structure's order.", "At Ir1 the calculation gives a contact hyperfine field of size 10.9 T.", "At Ir2 the calculation gives a contact hyperfine field of zero.", "By Löwdin's projections in the DFT code, Ir1's d orbitals hold 8.04 electrons, and dxy + dx²−y² − (dxz + dyz)/2 − dz² is +0.02, with z along the axis of Vzz; Ir2's d orbitals hold 8.03 electrons, and dxy + dx²−y² − (dxz + dyz)/2 − dz² is −0.02, with z along the axis of Vzz. These counts move charge from anions to cations, so they compare only between sites with like neighbours, and to about 0.03 electron. A positive imbalance makes Vzz more positive, but uneven p orbitals, which aren't counted, often outweigh it.", "The isomer shift is against Ir metal, from the density at the nucleus by a straight line that is fitted to the measured shifts of 7 sites. So few sites make the known error itself unsure, and five of them are complex ions, which we calculated in salts of our own choice."]}, "run_times": {"this_property": ["r²SCAN single point with electric field gradients (16 atoms, 686 k-points, spin-polarised): 3.1 min on 16 vCPUs (Intel Xeon).", "r²SCAN single point with electric field gradients on a coarser k-mesh as a check (16 atoms, 360 k-points, spin-polarised): 5.3 min on 4 vCPUs (Intel Xeon).", "r²SCAN single point (16 atoms, 360 k-points, spin-polarised): 78 s on 16 vCPUs (Intel Xeon).", "Together these used 91 vCPU-minutes."]}}